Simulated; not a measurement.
{"formula": "UTiCl6", "space_group": "C2/m", "property": "magnetic ordering temperature, exchange couplings and magnons", "method": {"name": "r²SCAN+U+rVV10 (U = 1.4 eV on Ti) fit to collinear orders' energies, with a classical Monte Carlo", "program": "The DFT code and UppASD 6.0.2", "known_error": "On oxides and fluorides with a U it was mostly too low, and came within a quarter of the measured ordering temperature for 7 of 9 in our first test but only 1 of 11 in a second, where it gave 0.1 to 2 times the measured one, and it was far too high for a ferromagnetic iodide."}, "notes": ["The couplings are from the energies of collinear orders, with the relaxed crystal held. 23 runs were made, in cells of up to 32 atoms. The k-meshes have 24 to 100 points.", "The Curie–Weiss temperature is much rougher than an ordering temperature, and can have the wrong sign where couplings compete.", "With a U the couplings and magnons may still be too strong. Classical spins order too low, which can hide that in the temperature.", "The remaining notes are on the crystal's structure and ground state.", "A partly filled 5f shell has several states in r²SCAN, and a calculation can end in one that is up to 0.1 eV per atom above the lowest, with another gap and another ranking of the magnetic orders. In our tests against measurement, r²SCAN bound uranium's fluorides and chlorides too strongly, by 0.06 to 0.24 eV per atom, and most at its highest valences.", "The ground state's moments on uranium are the spins alone, without the orbital moments that spin–orbit coupling brings. The real moments on uranium, and their order, may be quite different, or they may vanish.", "r²SCAN puts the filled 5f levels of uranium too high and the empty ones too low, so the real gap may be much wider than r²SCAN's, as it was by 1.5 to 2 eV in our tests of three dioxides.", "r²SCAN+U+rVV10 can choose the wrong magnetic order, or give one to a crystal that really has none."], "caution": "Some of these results are doubtful; see the notes after them.", "values": {"neel_temperature_K": null}, "structure": {"cell": {"a": 6.427, "b": 10.948, "c": 6.347, "beta": 108.01}, "sites": [["U", "2a", 0, 0, 0], ["Ti", "2d", 0, 0.5, 0.5], ["Cl", "4i", 0.2527, 0, 0.7372], ["Cl", "8j", 0.2303, 0.3383, 0.741]], "relaxed_in": "r²SCAN+U+rVV10 (U = 1.4 eV on Ti)", "starting_structure": "a calculated one from the Alexandria database"}, "ground_state": {"method": "r²SCAN+U+rVV10", "program": "dft", "energy_above_hull_meV_per_atom": 77, "magnetic_order": "antiferromagnetic"}, "notes_on_the_results": {"notes": ["The fit is too poor for any of the figures below to be given as a value. Such a misfit comes from couplings of more than two spins, from orbitals that are filled differently in different orders, or from longer couplings than could be fitted.", "They are fitted to E = −Σ J e·e over pairs of unit vectors, so a positive J favours parallel spins. There are 7 couplings, out to 6.3 Å, which take in those of longer bonds. Of the couplings, 6 are too small to tell from none, and taken as none. The fit misses the energies by 15 meV per spin, where those energies span 85 meV per spin. The spins are U 2.3 and Ti 1.7 μB, by the orders' net moments. Spin–orbit coupling is left out, and the functional describes the f moments of U badly, so what follows may be far from the truth.", "The chief couplings in meV, each with the first atom's number of such neighbours: U–Ti +31.1 (2 at 3.75 Å).", "All of one atom's couplings add up to: U +62.2, Ti +62.2 meV.", "In the model this order is stable against every small turn, so no spiral, canting or other order lies lower.", "In a classical Monte Carlo (UppASD) it orders at 5.3 K, against 241 K in mean field. Its couplings of over a twentieth of the strongest join the spins only into chains. The Monte Carlo's figure then rests on what little holds the order together, and on the shape of the sample that was simulated, so it isn't given as a value. Whether and where the real crystal orders would also depend on quantum fluctuations and on the anisotropy, which is left out. The Curie–Weiss temperature is +232 K for these classical spins.", "Magnons, by UppASD's linear spin-wave theory without anisotropy: their band is 126 meV wide, and a softer mode lies below the long waves, so no speed is given for them.", "With the same couplings, quantum spins that all had one S would have mean-field and Curie–Weiss temperatures (S + 1)/S times as large as these classical ones. But the model's moments differ in size, and if the real spins do too, no such factor holds.", "The remaining notes are on the crystal's structure and ground state.", "The ground state's band edges weren't searched for again with spin–orbit coupling, so its gap with that may be too wide."]}, "run_times": {"this_property": ["r²SCAN+U+rVV10 single point, 21 runs (spin-polarised): from 23 s to 11 min (both of those: 16 atoms, 48 k-points) on 16 vCPUs, summing to 92 min.", "r²SCAN+U+rVV10 single point, 2 runs (8 atoms, 100 k-points, spin-polarised): 90 s to 2.3 min each on 4 vCPUs (Intel Xeon).", "UppASD, classical Heisenberg Monte Carlo temperature scan with the model's ground state and spin waves (8 spins and 8 couplings per cell, supercells of some thousands of spins): 35 s on 16 vCPUs (Intel Xeon).", "Together these used 25 vCPU-hours."]}}